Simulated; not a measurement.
{"step": "SiH2Cl2* → SiHCl2* + H*", "face": "W(110)", "about": "Part of a network of reactions for the thermal atomic layer deposition of W on itself. The slab was cut from the crystal at rev-vdW-DF2's lattice (a = 3.172 Å), and is 6.7 Å thick, with its lowest 50% of atoms held. In rev-vdW-DF2's tests of this slab with Cl, CO and an adatom, a finer k-mesh than the energies' moved an energy of adsorption by up to 0.04 eV (2.1%), a wider cell (where the site was the same) by 0.010 eV (0.5%), and more held layers by 0.02 eV (0.8%), where the percentages are of those energies' mean size.", "method": "Plane-wave PAW DFT in our DFT code. rev-vdW-DF2 made the structures and vibrations, from starts that learned potentials proposed, and r²SCAN+rVV10, optB88-vdW and RPBE are single points on those structures. optB88-vdW is close kin to rev-vdW-DF2, so their agreement shows little, and RPBE has no dispersion, so it binds large fragments too weakly. A star marks what is adsorbed. Each fragment is alone in its cell on a clean face, where a film that grows is crowded and rough. Energies are electronic, with no zero-point energy unless they say so. The slab is W64, with its lowest 32 atoms held, in a cell of 1.14 nm² by 25 Å, with a dipole correction. Its k-mesh is 3×3 for structures and 3×3 for energies, which are extrapolated from a Gaussian smearing of 0.2 eV. Each energy had a search for lower electronic states. rev-vdW-DF2's also tested for a magnet, and the other methods have spin only where it found one. Wavenumbers are with the slab held still, so by the reduced mass the stretch of a bond to one of its atoms is too low, by up to about half where that atom is much the lighter. Reactants and products are each at their lowest found, and apart, from runs that aren't among those timed here. For a metal complex that any cycle doses, a whole silane, H2, O2, O3 and N2O, that is only among the forms in which it lands from the gas. Free molecules and solids were relaxed in rev-vdW-DF2 too, in cells and meshes of their own, and each method has one cutoff for them and the slab. Atoms count as bonded within 1.22 times the sum of their covalent radii plus 0.1 Å, and hollows of different stacking aren't told apart.", "search": "The learned potential PET-MAD began 18 scans and 40 guesses with the bonds half made, and refined the lowest, which it also tried at 24 other places. Another learned potential climbed from 32 copies of the lowest tops. DFT tried 3 of the lowest paths, and a lower one may exist. Moves between sites and conformers are taken to be faster than the step. One calculator jumped between all these structures, which is the likely cause of any warning on its trajectory's energy.", "known_errors": ["Against 15 barriers of small molecules on Ru, Rh, Ir and NiAl, derived from measurements (three are those of functionals that match molecular beams, one of them RPBE), the mean absolute error was 0.41 eV (46% of the mean size) in rev-vdW-DF2, 0.50 (55%) in r²SCAN+rVV10, 0.35 (39%) in optB88-vdW and 0.16 (18%) in RPBE. On average rev-vdW-DF2 put the 7 from the gas 0.56 eV (77%) too low, the 5 splittings on the surface 0.29 eV (31%) too low and the 3 recombinations 0.28 eV (22%) too high. In rev-vdW-DF2, 29 differences between them of over 0.2 eV (0.87 on average) were 58% off, and 86% had the right sign. So rev-vdW-DF2 missed our pass mark (0.2 eV and 25%, with differences under 50% off and 85% right in sign). RPBE met it. Trends between faces are barely tested. No measured case had a halogen, a precursor or a large ligand, or was on Mo or a silicide.", "A random 162 steps were searched again on PET-MAD alone, about three times as hard and from another seed. In rev-vdW-DF2 its top was over 0.1 eV lower (about 14% of a typical barrier) in 24, and that much higher in 11. Only 10 of the lower ones were converged saddles that lead to the products, and those were at most 0.5 eV lower.", "As a test of the program alone, VASP made r²SCAN+rVV10 single points on the same structures for 1099 steps of smaller fragments without spin. Its barriers differed from our DFT code's by a mean 0.004 eV (0.6% of their mean size), and by at most 0.03."], "outcome": "The top is a saddle that was converged on DFT's forces, with a negative curvature along its mode. DFT relaxations from its two sides gave the structures before and after it. Those could stop at 0.05 eV/Å, so either may be a shelf and no true minimum.", "top_above_the_reactants_eV": {"rev-vdW-DF2": 0.04, "r²SCAN+rVV10": 0.05, "optB88-vdW": 0.05, "RPBE": 0.05, "range": "0.01 eV, of values near zero (0.01 eV without RPBE)"}, "top_above_the_free_molecule_eV": {"rev-vdW-DF2": -2.7, "r²SCAN+rVV10": -3.12, "optB88-vdW": -2.51, "RPBE": -1.78, "range": "1.34 eV, 53% of their mean size (0.61 eV without RPBE)", "signs": "agree"}, "reaction_energy_eV": {"rev-vdW-DF2": -0.22, "r²SCAN+rVV10": -0.22, "optB88-vdW": -0.24, "RPBE": -0.24, "range": "0.02 eV, 9% of their mean size (0.02 eV without RPBE)", "signs": "agree"}, "rates": {"about": "By transition-state theory, at kT/h over the highest in free energy of the top and the two sides, with no tunnelling, diffusion or count of equivalent paths. Where two fragments meet, a constant is per site, and is to be multiplied by both coverages. The adsorbate's atoms vibrate harmonically on a rigid slab, with imaginary modes and those under 50 cm⁻¹ raised to that, which understates the entropy of what is loosely bound.", "°C": [200, 300, 400], "forward": {"rev-vdW-DF2_zero_point_change_to_the_top_eV": -0.05, "rev-vdW-DF2_prefactor_over_the_top_at_300_°C_per_s": "9.0e+12", "log10_rate_constant_per_s": {"rev-vdW-DF2": [12.9, 13.0, 13.0], "r²SCAN+rVV10": [12.9, 12.9, 13.0], "optB88-vdW": [12.9, 12.9, 13.0], "RPBE": [12.9, 12.9, 13.0], "range": [0.0, 0.1, 0.0], "range_without_RPBE": [0.0, 0.1, 0.0]}}, "backward": {"rev-vdW-DF2_zero_point_change_to_the_top_eV": -0.03, "rev-vdW-DF2_prefactor_over_the_top_at_300_°C_per_s": "6.3e+12", "log10_rate_constant_per_s": {"rev-vdW-DF2": [10.2, 10.7, 11.1], "r²SCAN+rVV10": [10.2, 10.7, 11.1], "optB88-vdW": [10.0, 10.5, 10.9], "RPBE": [10.0, 10.6, 10.9], "range": [0.2, 0.2, 0.2], "range_without_RPBE": [0.2, 0.2, 0.2]}}, "from_the_gas": {"about": "Of an ideal gas that is trapped at every collision, and then either leaves or takes this step, on 15 sites a nm².", "collisions_per_site_and_s_at_10_Pa": [8000.0, 7300.0, 6700.0], "log10_chance_per_collision": {"rev-vdW-DF2": [0.0, 0.0, 0.0], "r²SCAN+rVV10": [0.0, 0.0, 0.0], "optB88-vdW": [0.0, 0.0, 0.0], "RPBE": [0.0, 0.0, 0.0], "range": [0.0, 0.0, 0.0], "range_without_RPBE": [0.0, 0.0, 0.0]}}}, "in_rev-vdW-DF2": {"apart": {"SiH2Cl2*": "Si to 4 W; H to 1 W (×2); Cl to 1 W", "SiHCl2*": "Si to 3 W; H to 1 W; Cl to 1 W", "H*": "H to 3 W"}, "along_the_path": {"before": {"eV_against_the_top_on_the_structures_mesh": -0.04, "parting_Si2–H4_Å": 1.74, "bonded": "Si to 4 W; H to 1 W (×2); Cl to 1 W"}, "top": {"eV_against_the_top_on_the_structures_mesh": 0.0, "parting_Si2–H4_Å": 2.0, "bonded": "Si to 4 W; H to 1 W (×2); Cl to 1 W"}, "after": {"eV_against_the_top_on_the_structures_mesh": -0.34, "parting_Si2–H4_Å": 3.27, "bonded": "Si to 4 W; H to 1 W; H to 3 W; Cl to 1 W"}}, "at_the_top": {"bonds_to_the_slab_Å": {"Si2–W(s)": [2.47, 2.55, 2.89, 3.08], "H3–W(s)": [1.84], "H4–W(s)": [1.79], "Cl5–W(s)": [2.6]}, "own_bonds_Å": {"Cl1–Si2": 2.07, "Si2–H3": 1.7, "Si2–Cl5": 2.27}, "bader_charge_e": -0.84, "bader_charges_e": {"Cl1": -0.72, "Si2": 1.42, "H3": -0.53, "H4": -0.34, "Cl5": -0.67}, "work_function_eV": {"clean": 5.02, "with_it": 5.14}, "d_band_centre_of_the_bonded_atoms_when_clean_eV": 0.0, "largest_move_of_a_slab_atom_Å": 0.09, "wavenumbers_cm-1": "508i 59 77 106 136 168 224 263 301 494 541 567 1109 1548 1696", "structure_Å": "Cl1 0.00 0.00 3.79; Si2 -0.85 0.45 1.96; H3 -1.83 -0.95 1.88; H4 -0.15 2.31 1.69; Cl5 -2.67 1.63 2.65; W(s) -2.67 1.64 0.06; W(s) -1.70 -1.00 0.04; W(s) 0.17 1.65 0.05; W(s) 1.08 -0.97 0.03"}}, "doubts": ["Some of these results are doubtful; see the notes after them."], "notes_on_the_results": {"doubts": ["On PET-MAD the molecule broke as it landed in 71 of 112 tries, so it probably also has a faster way to split than this one."]}, "run_times": ["a search for a fragment's poses with the learned potential PET-MAD (69 atoms): 367 s on 16 vCPUs (AMD EPYC).", "a search for a step's saddles with the learned potential PET-MAD (69 atoms): 389 s on 16 vCPUs (AMD EPYC).", "rev-vdW-DF2 search for a saddle and its ends in our DFT code, with the learned potential PET-MAD choosing the steps, 2 runs (69 atoms): 1,773 to 2,844 s each on 16 vCPUs (AMD EPYC, Intel Xeon).", "rev-vdW-DF2 relaxation of a slab in our DFT code (64 atoms): 78 s on 16 vCPUs (Intel Xeon).", "rev-vdW-DF2 single point on a slab in our DFT code, with a search for lower electronic states, 3 runs (64 to 69 atoms): 122 to 322 s each on 16 vCPUs (AMD EPYC, Intel Xeon).", "r²SCAN+rVV10 single point on a slab in our DFT code, with a search for lower electronic states, 2 runs (64 to 69 atoms): 113 to 151 s each on 16 vCPUs (AMD EPYC).", "optB88-vdW single point on a slab in our DFT code, with a search for lower electronic states, 2 runs (64 to 69 atoms): 45 to 152 s each on 16 vCPUs (AMD EPYC, Intel Xeon).", "RPBE single point on a slab in our DFT code, with a search for lower electronic states, 2 runs (64 to 69 atoms): 29 to 59 s each on 16 vCPUs (AMD EPYC).", "searches for saddles and their ends with a learned potential, and not DFT (69 atoms): 15 s on one shared H100.", "rev-vdW-DF2 force constants of an adsorbate by finite differences in our DFT code (69 atoms): 2,521 s on 16 vCPUs (Intel Xeon)."]}